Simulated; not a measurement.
{"formula": "Cu2ZrTe3", "space_group": "C2/m", "property": "point defect", "of": {"defect": "interstitial Cu"}, "method": {"name": "HSE06 supercell at one k-point, with the atoms held where r²SCAN+rVV10 left them after a search in PBEsol, and corrected for its size", "program": "VASP 6.6.1, with our DFT code for the band gap and the permittivities, and pydefect 0.10.1 for the correction", "known_error": "This sort of defect wasn't checked systematically, but donors' levels deeper than 0.1 eV were 0.3 eV from measured ones on average, and anion vacancies' 0.5 eV; those tests had no host whose gap r²SCAN closes."}, "notes": ["Charges from +3 to −1 were calculated, in a supercell of 48 atoms whose images lie 10.9 Å apart. There, at one mean-value k-point, away from Γ, VASP relaxed ten defect structures with PBEsol, and then, with r²SCAN+rVV10, the best at each charge that the defect held. A relaxation stops, often at its first step in the second functional, once it is predicted to gain under 4 meV more in the first or 8 meV in the second, and that gain is counted. One that runs out of steps may have up to 50 meV left. The size correction (after Kumagai and Oba) uses a static permittivity of 11 to 21 by axis, from our DFT code's perturbation theory with r²SCAN. That functional gives this crystal next to no gap, so the permittivity is a rough one, from a coarse k-mesh that avoids the points of high symmetry, and with the response to a field in HSE06.", "VASP then ran HSE06 on two of the defect's structures and on the perfect cell, with the atoms held. Those are the states that were stable in r²SCAN or might become so, with any other spin that lay lowest in PBEsol but that neither of the two could hold, and the hybrid hasn't tested any other charge. The valence-band top is the perfect cell's highest level, moved by r²SCAN's step from its k-point to the true top, and the gap of 0.3 eV is HSE06's by our DFT code. Spin–orbit coupling is left out, and may narrow that gap by up to a few tenths of an eV.", "Where Cu has a partly filled d or f shell, its levels are less sure, since its structures and spins come from semilocal functionals, and a hybrid too can misplace such a shell.", "A shallow level's depth isn't the hybrid's own, since the model takes its mass and permittivity from the study in r²SCAN.", "The remaining notes are on the crystal's structure and ground state.", "r²SCAN+rVV10 puts Cu's and Ag's filled d levels too high, so such a compound's gap is typically 0.6 to 1.1 eV too narrow, and can close."], "caution": "Some of these results are doubtful; see the notes after them.", "structure": {"cell": {"a": 20.375, "b": 4.062, "c": 7.289, "beta": 98.83}, "sites": [["Cu", "4i", 0.0487, 0, 0.1482], ["Cu", "4i", 0.2857, 0, 0.576], ["Zr", "4i", 0.3539, 0, 0.9493], ["Te", "4i", 0.079, 0, 0.8171], ["Te", "4i", 0.2499, 0, 0.2204], ["Te", "4i", 0.4154, 0, 0.6372]], "relaxed_in": "r²SCAN+rVV10", "starting_structure": "a calculated one from the Materials Project"}, "values": {"host_band_gap_eV": 0.3, "stable_charges": [1, 0], "transition_levels": [{"charges": "+1/0", "above_valence_band_eV": 0.24, "below_conduction_band_eV": 0.06, "kind": "shallow donor"}]}, "ground_state": {"method": "r²SCAN+rVV10", "program": "our DFT code", "energy_above_hull_meV_per_atom": 0, "magnetic_order": "none"}, "notes_on_the_results": {"notes": ["As the Fermi level rises through the gap, the defect's charge goes from +1 to 0. (+1/0) is shallow: no deeper state of its electron was found, and a hydrogen-like model with a calculated band mass of 0.94 free-electron masses binds it by roughly 0.06 eV. No negative state was found to be stable in the gap.", "Counting from the valence-band top, the study from r²SCAN+rVV10's energies, in the same gap, has (+1/0) shallow, about 0.06 eV from the conduction-band bottom by a hydrogen-like model.", "At a charge of +1, it has 4 Te at 2.64 to 2.73 Å and 2 Cu at 2.87 Å.", "Only its likeliest places were calculated, so a lower one may have been missed. With so narrow a gap in r²SCAN the bands are far from parabolic, so the band mass is rough, and so is a shallow level's depth. Only the nearest neighbours are listed, so longer bonds may be left out.", "In r²SCAN+rVV10 the crystal's bands meet or nearly do, so its step to the valence-band top is rough."]}, "run_times": {"this_property": ["Our DFT code, r²SCAN single point (12 atoms, 36 k-points): 10 s on 4 vCPUs (AMD EPYC).", "Our DFT code, r²SCAN single point (12 atoms, 360 k-points): 16 s on 16 vCPUs (AMD EPYC).", "Our DFT code, r²SCAN single point with band energies, 3 runs (12 atoms, 160 k-points): from 10 s (bands at 21 k-points) to 22 s (bands at 233 k-points) on 16 vCPUs (AMD EPYC), summing to 43 s.", "Our DFT code, r²SCAN single point with band energies (12 atoms, 80 k-points, bands at 4 k-points): 20 s on 4 vCPUs (AMD EPYC).", "Our DFT code, HSE06 single point with band energies, 4 runs (12 atoms, 64 k-points): from 6.2 min (bands at 3 k-points) to 8.2 min (bands at 11 k-points) on 16 vCPUs (AMD EPYC), summing to 30 min.", "Our DFT code, HSE06 single point (12 atoms, 64 k-points): 3.6 min on 16 vCPUs (AMD EPYC).", "Our DFT code, r²SCAN DFPT permittivity and Born charges with their ground state, stopped by an error (12 atoms, 36 k-points): 4.5 min on 16 vCPUs (AMD EPYC).", "Our DFT code, HSE06 DFPT permittivity and Born charges with their ground state (12 atoms, 36 k-points): 46 min on 32 vCPUs (AMD EPYC).", "Our DFT code, r²SCAN DFPT Γ-point phonons with their ground state (12 atoms, 36 k-points): 19 min on 16 vCPUs (AMD EPYC).", "pydefect, finite-size charge corrections, 11 runs: 2 to 3 s each on 4 vCPUs (AMD EPYC), summing to 29 s.", "Its runs, timed or not, include those on the perfect crystal, and the semilocal search for the defect's structures."]}}